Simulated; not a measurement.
{"formula": "Hf2TiPd4P4", "space_group": "Pm", "property": "plasma frequency and Fermi velocity", "method": {"name": "r²SCAN", "program": "The DFT code and BoltzTraP2 26.3.1", "known_error": "In our tests on 28 metals, its plasma frequencies missed the measured ones by 13% in the median and were mostly too high, most of all in the magnets Fe and FeSn, at 1.7 and 2.6 times the measured."}, "notes": ["BoltzTraP2 interpolated the bands from 2352 irreducible k-points. The sums over the Fermi surface are at 300 K, without spin–orbit coupling. The plasma frequency is Drude's, unscreened. All electrons are taken to have one mean free path λ, which isn't calculated. Correlations that make electrons heavier are left out."], "caution": "Some of these results are doubtful; see the notes after them.", "values": {"plasma_frequency_eV": 0.87, "rms_fermi_velocity_1e5_m_per_s": 2.17, "resistivity_times_mean_free_path_1e-16_ohm_m2": 157, "lowest_plasma_frequency_eV": 0.63, "highest_plasma_frequency_eV": 0.98, "resistivity_times_mean_free_path_along_best_axis_1e-16_ohm_m2": 109, "resistivity_times_mean_free_path_along_worst_axis_1e-16_ohm_m2": 302}, "structure": {"cell": {"a": 6.364, "b": 3.747, "c": 7.43, "beta": 91.13}, "sites": [["Hf", "1a", 0, 0, 0], ["Hf", "1b", 0.0768, 0.5, 0.3714], ["Ti", "1a", 0.501, 0, 0.859], ["Pd", "1a", 0.3953, 0, 0.257], ["Pd", "1a", 0.8874, 0, 0.6236], ["Pd", "1b", 0.1815, 0.5, 0.7448], ["Pd", "1b", 0.6823, 0.5, 0.124], ["P", "1a", 0.312, 0, 0.5682], ["P", "1a", 0.794, 0, 0.309], ["P", "1b", 0.2929, 0.5, 0.0563], ["P", "1b", 0.7648, 0.5, 0.8076]], "relaxed_in": "r²SCAN", "starting_structure": "a calculated one from the Open Quantum Materials Database"}, "ground_state": {"method": "r²SCAN", "program": "dft", "energy_above_hull_meV_per_atom": 19, "magnetic_order": "none"}, "notes_on_the_results": {"notes": ["The plasma frequency is 0.98 eV at 15° from [101], 0.94 along b and 0.63 at 6° from [10−1], with a root mean square of 0.87. On their own k-mesh, these sums have 0.099 states per eV and atom at the Fermi level.", "The resistivity times λ is 109 × 10⁻¹⁶ Ω m² along b, 150 at 15° from [101] and 302 at 6° from [10−1], with a harmonic mean of 157.", "In this method it has few carriers, whose number rests on a slight overlap of the bands, so these figures are only rough."]}, "run_times": {"this_property": ["r²SCAN single point with band energies, 8 runs (11 atoms, 252 k-points): from 17 s (bands at 124 k-points) to 57 s (bands at 1,176 k-points) on 16 vCPUs (AMD EPYC), summing to 5.2 min.", "BoltzTraP2, band interpolation and Boltzmann transport, 4 runs (11 atoms, 4 bands): from 2 s (124 irreducible k-points) to 24 s (2,352 irreducible k-points) on 4 vCPUs (AMD EPYC), summing to 33 s.", "Together these used 86 vCPU-minutes."]}}